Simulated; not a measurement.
{"formula": "Mo2O3", "space_group": "R-3c", "property": "refractive index and optical absorption", "method": {"name": "r²SCAN+U by independent particles, moved to HSE06's gap, without excitons, local fields, phonons or spin–orbit coupling", "program": "dft", "known_error": "We have no test on magnets, and in our tests on 54 other crystals with direct gaps over 1.2 eV, it missed the refractive index measured below the gap by 3% on average."}, "notes": ["In a magnet one shift for all transitions is crude, and those within an ion's own shell, which colour many such crystals, are missing.", "The onsets share the error of HSE06's gap. In our one test on a magnet of a 4d or 5d metal HSE06's gap was about 2 eV wider than the measured one, and in 44 magnetic insulators of 3d metals it missed by 0.7 eV on average.", "Coordinates of k are in the reciprocal axes of the conventional cell.", "The remaining notes are on the crystal's structure and ground state.", "The gap in r²SCAN+U may be too narrow, but a U on Mo or W can also open a gap in a crystal that is really a metal.", "r²SCAN+U can choose the wrong magnetic order, or give one to a crystal that really has none."], "caution": "Some of these results are doubtful; see the notes after them.", "values": {"refractive_index_at_long_wavelengths": 2.5, "electronic_permittivity": 6.27, "refractive_index_at_589_nm": 2.68, "refractive_index_at_589_nm_by_polarisation": {"across c": 2.67, "along c": 2.72}, "birefringence_at_long_wavelengths": 0.044, "birefringence_at_589_nm": 0.051, "abbe_number": 8.9, "onset_of_direct_absorption_at_1_per_μm_eV": 2.88, "onset_above_band_gap_eV": 0.08, "onset_of_direct_absorption_at_10_per_μm_eV": 3.1, "direct_absorption_at_589_nm_per_μm": 0, "efficiency_of_an_ideal_solar_cell_0.5_μm_thick_by_direct_absorption_percent": 5.8}, "structure": {"cell": {"a": 5.293, "c": 14.885}, "sites": [["Mo", "12c", 0, 0, 0.1546], ["O", "18e", 0.3099, 0, 0.25]], "relaxed_in": "r²SCAN+U (U = 2.7 eV on Mo)", "starting_structure": "a calculated one from the Open Quantum Materials Database"}, "ground_state": {"method": "r²SCAN+U", "program": "dft", "energy_above_hull_meV_per_atom": 0, "magnetic_order": "antiferromagnetic"}, "notes_on_the_results": {"notes": ["Every transition is moved down by 0.59 eV, which makes the least direct gap 2.87 eV, as in HSE06. The band gap in HSE06 is 2.80 eV, and without phonons nothing is absorbed between the two.", "The transition across r²SCAN+U's least direct gap, at a point near k = (0, 0.35, 0.8), is weak: its Kane energy 2|p|²/m is 0.12 eV, as a mean over polarisations (0.00 across c and 0.34 along c). No transition at that point up to 3.0 eV higher has a mean Kane energy of 1 eV.", "The polarisations' onsets lie close together: their spread, from where one reaches 1 per μm to where all do, is 0.02 eV.", "Up to 10 eV, the mean ε₂, smoothed, has peaks of 6.4 at 3.9 eV, 7.5 at 6.6 eV and 7.0 at 8.4 eV.", "Sunlight (AM1.5G) offers 3.1 mA/cm² above the band gap of 2.80 eV, of which a film 500 nm thick on a mirror, with no reflection at its front, absorbs 2.5 by direct transitions. With only the radiative loss of a perfect absorber with that gap, a film's efficiency would be 5.8%.", "HSE06 can hold up moments and open a false gap in a compound of a 4d or 5d metal that is really a metal, as many ruthenates and molybdates are.", "The remaining notes are on the crystal's structure and ground state.", "The crystal's relaxation moved far from the starting structure.", "The lowest calculated mixture of competing phases rests on the fitted energy of Mo, with which that metal's compounds are usually off by 0.1 eV for each of its atoms, and seldom by over 0.3. Alloys and other metal-rich compounds of Mo are left out in r²SCAN+U, and one of them might lower the mixture.", "A U works against bonds between atoms of Mo or W, and favours moments in their place: in our tests with r²SCAN, it removed the pairs of MoO₂'s measured structure, and took the real La₂Mo₂O₇ from 9 to 67 meV per atom above the hull. Here such atoms have moments and lie near enough to bond, so those moments, the structure and any gap may be false, and the crystal may seem more stable than it is."]}, "run_times": {"this_property": ["HSE06 single point with band energies (10 atoms, 50 k-points, bands at 6 k-points, spin-polarised): 27 s on 16 vCPUs (AMD EPYC).", "PBEsol+U single point (10 atoms, 25 k-points, spin-polarised): 6 s on 4 vCPUs (AMD EPYC).", "HSE06 single point (10 atoms, 50 k-points, spin-polarised): 24 s on 16 vCPUs (AMD EPYC).", "r²SCAN+U single point with independent-particle optics, 2 runs (10 atoms, 7×7×7 k-mesh, spin-polarised): 55 s (1 k-point for the optics, 36 empty bands) and 12 min (48 empty bands) on 4 vCPUs.", "Together these used 65 vCPU-minutes."]}}